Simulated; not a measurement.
{"formula": "Ca2Ir4AlSi3", "space_group": "P-4m2", "property": "electric field gradients and quadrupole couplings", "method": {"name": "r²SCAN", "program": "dft", "known_error": "These runs use's own PAW data, which differ from the ground state's."}, "notes": ["The gradients are for atoms at rest. Vzz is the tensor's principal value of largest size. A coupling is the size of eQVzz/h, for the isotope's tabulated quadrupole moment Q (Stone, IAEA, INDC(NDS)-0833, 2021). A site's number counts its element's sites in the structure's order.", "Spin–orbit coupling is left out, which can move the gradients at and beside Ir. In our tests it moved some heavy elements' by next to nothing, and Bi's in Bi₂Se₃ by over half."], "caution": "Some of these results are doubtful; see the notes after them.", "structure": {"cell": {"a": 4.096, "c": 10.092}, "sites": [["Ca", "2g", 0, 0.5, 0.247], ["Ir", "1a", 0, 0, 0], ["Ir", "1b", 0.5, 0.5, 0], ["Ir", "2g", 0, 0.5, 0.6358], ["Al", "1c", 0.5, 0.5, 0.5], ["Si", "1d", 0, 0, 0.5], ["Si", "2g", 0, 0.5, 0.8757]], "relaxed_in": "r²SCAN", "starting_structure": "a calculated one from the Alexandria database"}, "values": {"sites": {"Ca": {"Vzz_1e21_V_per_m2": 1.24, "asymmetry": 0.12, "isotope": "43Ca", "quadrupole_coupling_size_MHz": 1.22, "highest_NQR_line_MHz": 0.262}, "Ir1": {"Vzz_1e21_V_per_m2": 20.7, "asymmetry": 0.0, "Vzz_axis": "along c", "isotope": "191Ir", "quadrupole_coupling_size_MHz": 409, "highest_NQR_line_MHz": 205}, "Ir2": {"Vzz_1e21_V_per_m2": 21.1, "asymmetry": 0.0, "Vzz_axis": "along c", "isotope": "191Ir", "quadrupole_coupling_size_MHz": 416, "highest_NQR_line_MHz": 208}, "Ir3": {"Vzz_1e21_V_per_m2": -17.9, "asymmetry": 0.65, "Vzz_axis": "along c (towards a neighbouring Si)", "isotope": "191Ir", "quadrupole_coupling_size_MHz": 354, "highest_NQR_line_MHz": 189}, "Al": {"Vzz_1e21_V_per_m2": -0.69, "asymmetry": 0.0, "isotope": "27Al", "quadrupole_coupling_size_MHz": 2.43, "highest_NQR_line_MHz": 0.729}, "Si1": {"Vzz_1e21_V_per_m2": -1.46, "asymmetry": 0.0}, "Si2": {"Vzz_1e21_V_per_m2": -1.99, "asymmetry": 0.03}}}, "ground_state": {"method": "r²SCAN", "program": "dft", "energy_above_hull_meV_per_atom": 26, "magnetic_order": "none"}, "notes_on_the_results": {"notes": ["By Löwdin's projections in the DFT code, Ir1's d orbitals hold 8.14 electrons, and dxy + dx²−y² − (dxz + dyz)/2 − dz² is −0.25, with z along the axis of Vzz; Ir2's d orbitals hold 8.14 electrons, and dxy + dx²−y² − (dxz + dyz)/2 − dz² is −0.24, with z along the axis of Vzz; Ir3's d orbitals hold 8.26 electrons, and dxy + dx²−y² − (dxz + dyz)/2 − dz² is +0.12, with z along the axis of Vzz. These counts move charge from anions to cations, so they compare only between sites with like neighbours, and to about 0.03 electron. A positive imbalance makes Vzz more positive, but uneven p orbitals, which aren't counted, often outweigh it.", "The gradient at Ir1, Ir2 and Ir3 is less sure than the known error says.", "At Ca, Al, Si1 and Si2, a coarser mesh of k-points may change the gradient by up to a quarter, or by 0.04 × 10²¹ V/m² where it is small."]}, "run_times": {"this_property": ["r²SCAN single point with electric field gradients (10 atoms, 2,312 k-points): 80 s on 4 vCPUs (Intel Xeon).", "r²SCAN single point with electric field gradients on a coarser k-mesh as a check (10 atoms, 1,152 k-points): 71 s on 4 vCPUs (Intel Xeon).", "r²SCAN single point (10 atoms, 576 k-points): 33 s on 4 vCPUs (AMD EPYC).", "Together these used 12 vCPU-minutes."]}}